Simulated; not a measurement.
{"formula": "C32H26CuN8O10", "space_group": "P-1", "property": "orbital make-up of the electronic states", "method": {"name": "r²SCAN+rVV10, with Löwdin's projections of the states", "program": "our DFT code", "known_error": "In our tests on 61 crystals, our DFT code and VASP agreed within 0.05 eV on a centre and 1 point on a share nine times in ten, but another choice of orbitals often changes a share by 10 to 60% of itself, and typically moves a centre by 0.1 eV, or by 0.3 for an early metal's d and 0.7 for a metal's p."}, "notes": ["Our DFT code projects the states on free atoms' orbitals, made orthogonal by Löwdin's method, and our own script averages over energy, so counts and shares are approximate.", "A shell's centre is the mean energy of the middle 80% of its filled states, over all its element's atoms, and its marks are the means around their 10% and 90% points. Its count includes its share of the bonds, so a formally empty shell has one too.", "Energies are from the valence-band top, and states are counted down to −12 eV. A shell may have gaps between its marks, so its centre is a mean and needn't be a level. Weight in a distant band can pull a mark far out, and the centre too.", "The shares of the highest filled and the lowest empty state are means over any states that are degenerate with them. Those within 0.3 eV can differ, since a flatter band nearby can outweigh that state.", "The rest of the states lies in shells that aren't named, such as most elements' outer s, or in no orbital, as between the atoms. Most metals' empty p shells aren't projected on, so their neighbours' counts and shares take in part of that weight.", "The remaining notes are on the crystal's structure and ground state.", "r²SCAN binds monovalent Cu in oxides too weakly against divalent Cu and the metal, by about 0.1 eV for each Cu atom in our test against measurement. So it makes Cu₂O unstable against CuO and Cu, though the real one is stable.", "Without a U, the gap in r²SCAN+rVV10 of a compound with moments on an open d shell can be several times too narrow.", "r²SCAN+rVV10 can choose the wrong magnetic order, or give one to a crystal that really has none."], "caution": "Some of these results are doubtful; see the notes after them.", "structure": {"cell": {"a": 7.876, "b": 10.017, "c": 11.179, "alpha": 107.95, "beta": 107.53, "gamma": 101.92}, "sites": [["Cu", "1a", 0, 0, 0], ["C", "2i", 0.0258, 0.7416, 0.7874], ["C", "2i", 0.0847, 0.1425, 0.8221], ["C", "2i", 0.1374, 0.6608, 0.4648], ["C", "2i", 0.2192, 0.3068, 0.0304], ["C", "2i", 0.234, 0.3805, 0.9473], ["C", "2i", 0.2926, 0.1848, 0.5598], ["C", "2i", 0.258, 0.8193, 0.5362], ["C", "2i", 0.2936, 0.8664, 0.9593], ["C", "2i", 0.3181, 0.7465, 0.8755], ["C", "2i", 0.3131, 0.0551, 0.5713], ["C", "2i", 0.367, 0.8235, 0.2622], ["C", "2i", 0.421, 0.1714, 0.3049], ["C", "2i", 0.4482, 0.3126, 0.6407], ["C", "2i", 0.3846, 0.692, 0.2721], ["C", "2i", 0.44, 0.891, 0.6318], ["C", "2i", 0.4782, 0.0462, 0.6568], ["O", "2i", -0.0307, 0.6303, 0.3884], ["O", "2i", 0.1786, 0.9172, 0.4998], ["O", "2i", 0.2122, 0.5651, 0.4848], ["O", "2i", 0.2649, 0.087, 0.2184], ["O", "2i", 0.466, 0.3156, 0.3433], ["N", "2i", 0.1106, 0.8619, 0.9035], ["N", "2i", 0.1247, 0.1582, 0.9506], ["N", "2i", 0.1476, 0.6698, 0.7675], ["N", "2i", 0.1484, 0.2743, 0.8163], ["H", "2i", -0.006, 0.9601, 0.2662], ["H", "2i", 0.1114, 0.5658, 0.6921], ["H", "2i", 0.1178, 0.2946, 0.7286], ["H", "2i", 0.1198, 0.2961, 0.282], ["H", "2i", 0.1626, 0.188, 0.4935], ["H", "2i", 0.2715, 0.3484, 0.1403], ["H", "2i", 0.2379, 0.8265, 0.1947], ["H", "2i", 0.2967, 0.4962, 0.9697], ["H", "2i", 0.2647, 0.5907, 0.2121], ["H", "2i", 0.393, 0.9539, 0.0548], ["H", "2i", 0.4399, 0.4172, 0.6348], ["H", "2i", 0.4396, 0.7109, 0.8832], ["H", "2i", 0.3941, 0.6288, 0.579]], "relaxed_in": "r²SCAN+rVV10", "starting_structure": "a measured one from the Crystallography Open Database"}, "values": {"filled_shells": {"Cu 3d": {"electrons_per_atom": 9.3, "centre_eV": -2.0, "lower_mark_eV": -4.6, "upper_mark_eV": -0.6}, "C 2p": {"electrons_per_atom": 2.6, "centre_eV": -5.37, "lower_mark_eV": -10.0, "upper_mark_eV": -1.0}, "O 2p": {"electrons_per_atom": 4.6, "centre_eV": -4.37, "lower_mark_eV": -8.7, "upper_mark_eV": -1.6}, "N 2p": {"electrons_per_atom": 3.6, "centre_eV": -5.69, "lower_mark_eV": -10.6, "upper_mark_eV": -2.0}, "H 1s": {"electrons_per_atom": 0.6, "centre_eV": -7.12, "lower_mark_eV": -10.6, "upper_mark_eV": -4.2}}, "shares_within_0.3_eV_of_the_valence_band_top_percent": {"N 2p": 41, "Cu 3d": 36, "C 2p": 4, "H 1s": 1, "O 2p": 1, "the rest": 17}, "shares_within_0.3_eV_of_the_conduction_band_bottom_percent": {"Cu 3d": 59, "N 2p": 24, "C 2p": 3, "H 1s": 1, "the rest": 13}, "shares_of_the_highest_filled_state_percent": {"N 2p": 41, "Cu 3d": 35, "C 2p": 5, "H 1s": 1, "O 2p": 1, "the rest": 16}, "shares_of_the_lowest_empty_state_percent": {"Cu 3d": 58, "N 2p": 23, "C 2p": 3, "H 1s": 1, "the rest": 13}, "other_spins_edge_below_the_valence_band_top_eV": 0.4, "other_spins_edge_above_the_conduction_band_bottom_eV": 0.35, "top_and_bottom_have_opposite_spins": true}, "ground_state": {"method": "r²SCAN+rVV10", "program": "our DFT code", "energy_above_hull_meV_per_atom": 222, "magnetic_order": "ferromagnetic", "kind_of_order_is_decided_in_this_method": false}, "notes_on_the_results": {"notes": ["What a shell has below the lowest energy that is counted, as in the 2s bands of N, O and F, is left out, so its count can be short. That limit may run through a band here, so the marks and centres of N 2p and H 1s may depend on it.", "The remaining notes are on the crystal's structure and ground state.", "Its volume ends 5% smaller than in the measured structure from which it began. The calculation leaves out thermal and zero-point expansion.", "The magnetic order is undecided, since the lowest states are too close to rank with confidence. The spins lie 7.9 Å or more apart and hardly couple, so they would be paramagnetic at all but the lowest temperatures."]}, "run_times": {"this_property": ["Our DFT code, r²SCAN+rVV10 single point with density of states (77 atoms, 36 k-points, 336-point k-mesh for the density of states, spin-polarised): 6.6 min on 16 vCPUs (AMD EPYC)."]}}